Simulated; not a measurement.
{"material": "amorphous Si₆₅B₂₉Y₆ oxynitride with 38% N", "family": "silicate glasses and oxynitrides", "design": {"base": "Si", "second": "B", "second_percent": 29, "third": "Y", "third_percent": 6, "fourth": null, "fourth_percent": 0, "nitrogen": 38}, "nominal_atomic_percent": {"B": 11.45, "N": 23.0, "O": 37.53, "Si": 25.66, "Y": 2.37}, "method": "One cell of this glass, which learned potentials quenched from the melt and DFT then relaxed. One cell's values scatter about the glass's. Springs kept the hot anions from pairing. So fast a quench leaves more disorder than a real glass has, and the composition may really crystallise or unmix. VASP then calculated the cells in r²SCAN+rVV10 at one k-point, without spin. A cell counts as relaxed if no force is over 0.15 eV/Å. A learned potential proposes how the ions follow a strain or a field, and directions in which it slides are pinned. That can leave one cell's modulus a fifth too high. The moduli are Voigt's averages, an upper bound. Neighbours are counted within 1.32 times the cation's usual distance to its three nearest anions, and their means are over the cations. The mean bond length averages each kind of bond's median. The formation energy is from the elements' crystals and molecules, whose runs had their own cutoff and k-meshes, with no correction. The electrons' responses are plain r²SCAN's. The spectrum is of independent electrons on a finer mesh, with the empty bands raised by HSE06's shift. Tauc's line is fitted where α is 30,000 to 200,000 per cm, and no gap is given where it ends well below the cells' lowest transitions. The index is at 633 nm, from ε∞ in a finite field, with that spectrum's dispersion.", "check_against_measurements": {"summary": "Against measurements on dense films and bulk glasses of oxides and oxynitrides, this method's mean error, and its root-mean-square error in a change, were: density 1% low and 5% (45 cases); Young's modulus 18% low and 21% (29 cases); index 1% high and 3% (34 cases); dielectric constant κ 3% low and 37% (76 cases); Tauc gap 13% low and 23% (31 cases, and 1 with no value). Over amorphous materials of all sorts, they were 1% high and 2% for 50 bond lengths, and 1% high and 13% for 53 coordination numbers. No formation energy or thermal conductivity was compared.", "properties": {"density": {"bar": "met", "least_change_taken_as_resolved": "12%"}, "Young's modulus": {"bar": "missed, with an error in a change of 21% (23% among films), against a bar of 11% and 64% for predicting no change", "least_change_taken_as_resolved": "26%"}, "refractive index": {"bar": "missed, with an error in a change of 4.1% among films, against a bar of 3.5% and 19% for predicting no change", "least_change_taken_as_resolved": "7%"}, "dielectric constant κ": {"bar": "missed, with an error in a change of 37% (45% among films), against a bar of 15% and 90% for predicting no change", "least_change_taken_as_resolved": "57%"}, "Tauc gap": {"bar": "missed, with an error in a change of 23%, against a bar of 9% and 39% for predicting no change", "least_change_taken_as_resolved": "26%"}, "mean bond length": {"bar": "missed, with an error in a change of 2.7% among films, against a bar of 2% and 22% for predicting no change", "least_change_taken_as_resolved": "4%"}, "mean coordination number": {"bar": "missed, with an error in a change of 13% (15% among films), against a bar of 10% and 69% for predicting no change", "least_change_taken_as_resolved": "17%"}}}, "caution": "Some of these results are doubtful; see the notes after them.", "atoms_in_the_cell": {"B": 12, "N": 24, "O": 39, "Si": 27, "Y": 2}, "density_g_per_cm3": 2.503, "youngs_modulus_gpa": 103.65, "mean_coordination": 3.78, "mean_bond_length_angstrom": 1.669, "formation_energy_ev_per_atom": -2.109, "bulk_modulus_gpa": 69.108, "shear_modulus_gpa": 41.459, "failures": [], "structure_from_the_learned_potential": {"cubic_cell_side_angstrom": 11.027, "positions_angstrom": {"B": [[1.498, 0.416, 10.877], [3.953, 4.371, 5.844], [5.443, 1.206, 10.9], [4.725, 7.748, 7.007], [2.798, 9.081, 3.955], [10.656, 8.508, 4.029], [7.119, 8.129, 2.582], [6.044, 0.689, 1.98], [4.152, 4.989, 3.422], [7.622, 1.973, 0.329], [2.812, 0.455, 4.666], [6.342, 8.901, 4.968]], "N": [[1.877, 6.619, 1.34], [7.059, 2.996, 7.625], [0.218, 3.217, 5.903], [9.83, 8.649, 10.209], [7.106, 0.461, 2.908], [10.858, 9.673, 4.855], [2.817, 9.317, 2.528], [6.272, 1.645, 0.874], [8.192, 8.839, 7.496], [6.967, 8.084, 4.028], [2.342, 1.456, 5.587], [4.022, 7.577, 10.959], [3.203, 0.935, 3.344], [5.228, 3.936, 6.269], [8.423, 7.868, 1.833], [2.465, 7.688, 4.059], [5.867, 8.267, 6.295], [4.803, 0.465, 10.087], [4.275, 1.792, 7.699], [2.614, 10.083, 4.994], [0.129, 8.286, 2.686], [0.231, 4.544, 7.973], [6.611, 10.322, 5.422], [2.8, 3.931, 6.663]], "O": [[2.094, 8.343, 9.047], [2.516, 0.012, 0.66], [3.686, 7.06, 6.443], [2.966, 2.537, 1.292], [4.36, 3.645, 3.099], [4.235, 6.021, 2.526], [3.797, 5.207, 4.73], [9.631, 2.225, 8.153], [3.277, 10.422, 8.17], [9.714, 10.7, 2.625], [0.903, 4.099, 0.893], [4.936, 10.907, 1.765], [1.287, 5.81, 5.567], [10.315, 5.848, 1.87], [4.666, 7.904, 8.398], [1.362, 2.009, 7.983], [10.976, 5.892, 10.331], [9.424, 6.724, 8.26], [6.912, 2.18, 5.024], [5.954, 10.519, 8.09], [8.915, 0.59, 4.945], [8.931, 4.446, 9.284], [3.895, 4.93, 0.292], [4.957, 4.021, 9.111], [7.769, 4.839, 5.585], [6.092, 8.415, 1.774], [7.405, 8.124, 10.125], [7.948, 10.185, 0.653], [7.646, 2.38, 10.081], [3.014, 5.88, 9.04], [0.881, 10.298, 7.36], [1.353, 8.1, 6.388], [9.718, 7.454, 4.242], [0.884, 1.629, 0.019], [8.716, 1.606, 1.041], [0.215, 1.234, 3.966], [2.486, 3.393, 9.891], [1.809, 3.248, 3.636], [1.133, 10.689, 9.84]], "Si": [[10.197, 5.445, 8.976], [2.309, 7.06, 5.592], [8.567, 8.648, 0.25], [1.178, 9.625, 5.93], [6.897, 3.551, 5.941], [3.402, 7.431, 9.384], [9.81, 7.229, 2.511], [4.574, 0.293, 8.436], [8.326, 3.034, 8.756], [2.726, 2.216, 7.059], [8.432, 0.19, 1.823], [1.79, 2.938, 0.257], [0.518, 5.659, 0.804], [1.175, 4.554, 6.521], [10.188, 0.049, 4.136], [1.772, 7.896, 2.478], [3.3, 10.834, 2.043], [3.602, 6.345, 1.03], [3.117, 2.619, 2.89], [5.348, 3.16, 7.798], [11.016, 2.832, 7.6], [1.083, 2.324, 4.771], [3.596, 4.563, 9.781], [7.315, 0.643, 4.626], [8.833, 8.193, 8.932], [6.777, 9.603, 7.026], [1.806, 9.885, 8.643]], "Y": [[5.594, 9.122, 10.926], [8.041, 6.999, 5.847]]}}, "structure_relaxed_by_dft": {"cubic_cell_side_angstrom": 11.036, "positions_angstrom": {"B": [[1.485, 0.398, 10.891], [3.962, 4.379, 5.851], [5.439, 1.24, 10.914], [4.719, 7.742, 7.007], [2.819, 9.085, 3.967], [10.675, 8.519, 4.021], [7.129, 8.141, 2.586], [6.043, 0.713, 1.988], [4.157, 4.999, 3.425], [7.632, 1.978, 0.33], [2.825, 0.452, 4.683], [6.333, 8.906, 4.965]], "N": [[1.884, 6.612, 1.348], [7.077, 3.03, 7.63], [0.234, 3.217, 5.921], [9.828, 8.675, 10.209], [7.107, 0.47, 2.911], [10.879, 9.68, 4.849], [2.845, 9.324, 2.538], [6.284, 1.665, 0.876], [8.18, 8.843, 7.504], [6.975, 8.096, 4.022], [2.339, 1.451, 5.598], [4.019, 7.567, 10.958], [3.212, 0.936, 3.355], [5.239, 3.937, 6.265], [8.437, 7.881, 1.824], [2.462, 7.696, 4.062], [5.848, 8.282, 6.296], [4.794, 0.479, 10.115], [4.286, 1.794, 7.706], [2.643, 10.085, 5.011], [0.142, 8.286, 2.684], [0.222, 4.554, 7.977], [6.612, 10.333, 5.422], [2.813, 3.938, 6.672]], "O": [[2.087, 8.338, 9.043], [2.504, 11.034, 0.668], [3.675, 7.053, 6.451], [2.957, 2.528, 1.298], [4.357, 3.651, 3.105], [4.247, 6.027, 2.519], [3.808, 5.22, 4.733], [9.644, 2.23, 8.17], [3.268, 10.439, 8.219], [9.713, 10.7, 2.627], [0.901, 4.097, 0.872], [4.94, 10.932, 1.765], [1.288, 5.797, 5.554], [10.329, 5.849, 1.876], [4.657, 7.895, 8.401], [1.363, 2.01, 7.996], [10.987, 5.913, 10.346], [9.432, 6.74, 8.276], [6.92, 2.185, 5.031], [5.941, 10.525, 8.098], [8.92, 0.588, 4.945], [8.953, 4.451, 9.303], [3.896, 4.923, 0.286], [4.958, 4.033, 9.104], [7.782, 4.86, 5.577], [6.101, 8.42, 1.763], [7.409, 8.135, 10.128], [7.948, 10.197, 0.657], [7.658, 2.381, 10.085], [2.995, 5.87, 9.049], [0.884, 10.301, 7.36], [1.347, 8.093, 6.381], [9.713, 7.464, 4.23], [0.88, 1.619, 0.013], [8.729, 1.614, 1.047], [0.213, 1.229, 3.974], [2.5, 3.37, 9.897], [1.809, 3.247, 3.64], [1.114, 10.66, 9.865]], "Si": [[10.211, 5.461, 8.988], [2.308, 7.051, 5.587], [8.572, 8.667, 0.251], [1.19, 9.626, 5.928], [6.91, 3.565, 5.938], [3.393, 7.424, 9.388], [9.826, 7.242, 2.501], [4.573, 0.302, 8.465], [8.337, 3.043, 8.77], [2.732, 2.22, 7.068], [8.434, 0.199, 1.828], [1.79, 2.926, 0.253], [0.524, 5.662, 0.808], [1.185, 4.557, 6.534], [10.193, 0.041, 4.139], [1.787, 7.909, 2.472], [3.308, 10.849, 2.044], [3.608, 6.341, 1.025], [3.121, 2.615, 2.898], [5.363, 3.162, 7.798], [11.028, 2.835, 7.614], [1.081, 2.32, 4.776], [3.593, 4.555, 9.785], [7.316, 0.643, 4.628], [8.828, 8.208, 8.936], [6.767, 9.617, 7.028], [1.794, 9.885, 8.652]], "Y": [[5.59, 9.128, 10.94], [8.069, 7.009, 5.839]]}}, "notes_on_the_results": {"known_limit": "Over the 6 cells of amorphous Si₆₅B₂₉Y₆ oxynitride with 38% N, 6 of the 69 B atoms have only two neighbours. The learned potential's fast quench often leaves such atoms, so boron's coordination here, and the properties that depend on it, needn't be a real glass's."}, "run_times": ["melt and quench on the learned potential PET-MAD-S 1.6 (with VASP's single points, to correct its pressure), 6 runs (99 to 104 atoms): 7,289 to 7,922 s each on 4 vCPUs (AMD EPYC).", "r²SCAN+rVV10 relaxation in VASP, 6 runs (99 to 104 atoms): 202 to 665 s each on 16 vCPUs (AMD EPYC, Intel Xeon).", "r²SCAN response to a field in VASP, 4 runs (99 to 101 atoms): 1,234 to 2,147 s each on 16 vCPUs (AMD EPYC).", "r²SCAN+rVV10 force constants in VASP, 4 runs (99 to 101 atoms): 417 to 691 s each on 16 vCPUs (AMD EPYC, Intel Xeon).", "r²SCAN+rVV10 elastic constants in VASP, 6 runs (99 to 104 atoms): 580 to 1,120 s each on 16 vCPUs (AMD EPYC, Intel Xeon).", "HSE06 levels in VASP, 4 runs (99 to 101 atoms): 106 to 188 s each on 16 vCPUs (AMD EPYC, Intel Xeon).", "r²SCAN optical spectrum in VASP, 4 runs (99 to 101 atoms): 349 to 516 s each on 16 vCPUs (AMD EPYC, Intel Xeon)."]}